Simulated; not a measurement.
{"formula": "Sc2O", "space_group": "P-3m1", "property": "magnetic ground state among collinear orders", "method": {"name": "r²SCAN", "program": "dft", "known_error": "On oxides and halides that come out as metals without a U in our tests, it told rightly whether a magnet has a net moment or is an antiferromagnet in 25 of 44, and gave moments to 32 of 38 that have no magnetic order. Its competing phases and elements may have used any of our builds. Put on one zero, their energies agreed within 0.13 meV per atom in nine of ten, but about one magnetic run in fifty ended in another state."}, "notes": ["The moments are spins alone, and a site's is that within a sphere whose radius is about 0.4 of its atom's shortest bond.", "Without a U, r²SCAN can turn an insulating oxide or halide with moments into a metal.", "r²SCAN can give a metal moments that are too large, or that the real one lacks, and can choose the wrong order."], "caution": "Some of these results are doubtful; see the notes after them.", "structure": {"cell": {"a": 3.179, "c": 5.276}, "sites": [["Sc", "2d", "1/3", "2/3", 0.2469], ["O", "1a", 0, 0, 0]], "relaxed_in": "r²SCAN", "starting_structure": "a calculated one from the Alexandria database"}, "values": {"magnetic_order": "antiferromagnetic", "kind_of_order_is_decided_in_this_method": true, "net_moment_μB_per_formula_unit": 0.0, "site_moments_μB": {"Sc": [0.27, -0.27]}, "list_of_orders": [{"order": "the ground state's order (spins opposed in none of the Sc–Sc pairs at 3.18 Å, all at 3.20 Å, none at 3.22 Å and all of the bridged Sc–Sc pairs at 4.52 Å)", "energy_meV_per_magnetic_atom": -39}, {"order": "spins opposed in none of the Sc–Sc pairs at 3.18 Å, all at 3.20 Å, all at 3.22 Å and all of the bridged Sc–Sc pairs at 4.52 Å", "energy_meV_per_magnetic_atom": -13.2}, {"order": "parallel spins", "energy_meV_per_magnetic_atom": 0}]}, "ground_state": {"method": "r²SCAN", "program": "dft", "energy_above_hull_meV_per_atom": 30}, "notes_on_the_results": {"notes": ["By their coarse meshes of k-points, the list's energies can be several meV off.", "Another structure of this formula, one from OQMD in space group I4_1/amd, lies 30 meV per atom below the crystal.", "Spins are opposed in 1/3 of the Sc–Sc pairs at 3.18 Å and in none at 3.24 Å. The spins form (001) layers 2.7 Å apart, two up and two down. The pairs that O bridges at over 140° are Sc–O–Sc at 4.50 Å (180°), all opposed.", "This is the lowest state found from nine collinear starts. The list's distances and energies, per Sc, are from rougher runs with fewer k-points, on the structure relaxed from parallel spins. With the two compared states relaxed and with the full k-points, this state lies 40 meV per Sc below parallel spins. The list leaves out the state without moments, which lies at +19.7."]}}